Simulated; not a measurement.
{"series": "Splitting the dimer of MH2, in the gas", "what_changes": "the central atom, M", "about": "These values are gathered from the members' own records, and the series may have further members that aren't given here. A pair of members is compared in the methods that have both. The methods disagree on it if two put it in opposite orders, each by more than any stated margin, and it's otherwise too close to tell if one is within that margin. Signs are counted likewise. A percentage is null where the mean size is within the margin. Agreement between methods doesn't show that they're right.", "quantities": [{"quantity": "the reaction's enthalpy at 298 K, in kJ/mol", "methods_and_checks": ["Single points, in Gaussian bases, on PBE0-D3(BJ) structures, with shared vibrational and spin–orbit terms. CCSD(T) is in a triple-zeta basis, with MP2's correction to quadruple zeta. A member may never have been made. The check that follows covers only the members that are marked as within it. On 20 measured enthalpies of splitting dimers (halides of Li, Na, K, Al, Ga, In, Sn and Fe, and Al2Me6), ωB97M-V is off by a mean of 5 kJ/mol (3.1%), and passes the marks that were set beforehand."], "members": [{"member": "BeH2", "note": "The dimer is bridged by 2 H.", "ωB97M-V": 124.4, "PBE0-D3(BJ)": 144.9, "r²SCAN-D4": 144.5, "ωB97M(2)": 126.8, "CCSD(T)": 131.6}, {"member": "MgH2", "note": "The dimer is bridged by 2 H.", "ωB97M-V": 123.7, "PBE0-D3(BJ)": 133.5, "r²SCAN-D4": 137.4, "ωB97M(2)": 127.0, "CCSD(T)": 133.8}, {"member": "CaH2", "note": "The dimer is bridged by 3 H.", "ωB97M-V": 214.2, "PBE0-D3(BJ)": 227.7, "r²SCAN-D4": 236.2, "ωB97M(2)": 218.2, "CCSD(T)": 223.5}, {"member": "SrH2", "note": "The dimer is bridged by 3 H.", "ωB97M-V": 232.8, "PBE0-D3(BJ)": 237.9, "r²SCAN-D4": 243.7, "ωB97M(2)": 241.1, "CCSD(T)": 249.4}, {"member": "BaH2", "note": "The dimer is bridged by 4 H.", "ωB97M-V": 228.1, "PBE0-D3(BJ)": 235.5, "r²SCAN-D4": 238.7, "ωB97M(2)": 233.8, "CCSD(T)": 231.4}, {"member": "ZnH2", "note": "The dimer is bridged by 2 H.", "ωB97M-V": 44.4, "PBE0-D3(BJ)": 52.4, "r²SCAN-D4": 59.1, "ωB97M(2)": 52.2, "CCSD(T)": 57.4}, {"member": "CdH2", "note": "The lowest dimer found is a loose pair, with no bonded bridge.", "ωB97M-V": 26.2, "PBE0-D3(BJ)": 27.8, "r²SCAN-D4": 30.2, "ωB97M(2)": 26.6, "CCSD(T)": 23.3}, {"member": "SiH2", "note": "The dimer is held by a bond between its centres, with no bridge.", "ωB97M-V": 234.8, "PBE0-D3(BJ)": 282.6, "r²SCAN-D4": 295.8, "ωB97M(2)": 244.4, "CCSD(T)": 252.1}, {"member": "GeH2", "note": "The dimer is held by a bond between its centres, with no bridge. ωB97M-V's reaction energy is 32 kJ/mol below CCSD(T)'s 202 (both electronic), so the main value is unsure.", "ωB97M-V": 156.8, "PBE0-D3(BJ)": 197.6, "r²SCAN-D4": 214.1, "ωB97M(2)": 178.7, "CCSD(T)": 188.3}, {"member": "SnH2", "note": "The dimer is bridged by 2 H.", "ωB97M-V": 148.2, "PBE0-D3(BJ)": 166.3, "r²SCAN-D4": 173.1, "ωB97M(2)": 155.4, "CCSD(T)": 152.4}, {"member": "PbH2", "note": "The dimer is bridged by 2 H.", "ωB97M-V": 128.3, "PBE0-D3(BJ)": 145.3, "r²SCAN-D4": 151.1, "ωB97M(2)": 137.1, "CCSD(T)": 134.7}], "agreement": {"margin": 4.0, "all methods": {"on_each_member's_sign": {"agree": 11, "disagree": 0}, "on_each_pair's_order": {"agree": 49, "disagree": 0, "too_close_to_tell": 6}}, "PBE0-D3(BJ) against ωB97M-V": {"on_each_member's_sign": {"agree": 11, "disagree": 0}, "on_each_pair's_order": {"agree": 51, "disagree": 0, "too_close_to_tell": 4}, "mean_difference": 17.2, "mean_absolute_difference_as_percent_of_the_mean_size": 11.4, "mean_absolute_difference_in_changes_between_members_as_percent_of_their_mean_size": 19.0}, "r²SCAN-D4 against ωB97M-V": {"on_each_member's_sign": {"agree": 11, "disagree": 0}, "on_each_pair's_order": {"agree": 51, "disagree": 0, "too_close_to_tell": 4}, "mean_difference": 23.8, "mean_absolute_difference_as_percent_of_the_mean_size": 15.8, "mean_absolute_difference_in_changes_between_members_as_percent_of_their_mean_size": 23.3}, "ωB97M(2) against ωB97M-V": {"on_each_member's_sign": {"agree": 11, "disagree": 0}, "on_each_pair's_order": {"agree": 52, "disagree": 0, "too_close_to_tell": 3}, "mean_difference": 7.22, "mean_absolute_difference_as_percent_of_the_mean_size": 4.8, "mean_absolute_difference_in_changes_between_members_as_percent_of_their_mean_size": 7.1}, "CCSD(T) against ωB97M-V": {"on_each_member's_sign": {"agree": 11, "disagree": 0}, "on_each_pair's_order": {"agree": 51, "disagree": 0, "too_close_to_tell": 4}, "mean_difference": 10.5, "mean_absolute_difference_as_percent_of_the_mean_size": 7.3, "mean_absolute_difference_in_changes_between_members_as_percent_of_their_mean_size": 12.1}}}]}